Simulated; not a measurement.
{"formula": "Ba5Ru2O10", "space_group": "C222_1", "property": "lattice thermal conductivity", "of": {"temperature_K": 600}, "method": {"name": "the phonons' Boltzmann equation with three-phonon, four-phonon and isotope scattering but none by spins, and wave-like tunnelling between branches, on forces from r²SCAN", "program": "The DFT code, phono3py 4.13 and FourPhonon 1.3, with our own scripts for the force constants", "known_error": "In our tests near 300 K, some in PBEsol, crystals that were too anharmonic for this method or had imaginary modes came out at 0.3 to 4 times the measured value."}, "notes": ["The crystal is taken as perfectly ordered, and any mixing of its elements on one kind of site, as in a solid solution, would usually lower the conductivity, and greatly if their masses differ widely.", "An element's sites are numbered in the order in which the structure lists them.", "Wavevectors q are in the reciprocal axes of the conventional cell. After ≡ comes the shortest equivalent one.", "The remaining notes are on the crystal's structure and ground state.", "r²SCAN can choose the wrong magnetic order, or give one to a crystal that really has none."], "caution": "Some of these results are doubtful; see the notes after them.", "values": {"conductivity_W_per_m_K": null}, "structure": {"cell": {"a": 5.976, "b": 10.368, "c": 17.887}, "sites": [["Ba", "4b", 0, 0.1651, 0.25], ["Ba", "8c", 0.0038, 0.4985, 0.1346], ["Ba", "8c", 0.0288, 0.1625, 0.4851], ["Ru", "8c", 0.0028, 0.168, 0.8262], ["O", "4a", 0.6194, 0, 0], ["O", "4b", 0, 0.6843, 0.25], ["O", "8c", 0.0171, 0.0131, 0.8817], ["O", "8c", 0.2216, 0.095, 0.748], ["O", "8c", 0.2242, 0.2465, 0.6156], ["O", "8c", 0.2386, 0.2429, 0.8817]], "relaxed_in": "r²SCAN", "starting_structure": "a guess, made by putting other elements into another crystal's structure, and relaxing or resizing it with learned potentials"}, "ground_state": {"method": "r²SCAN", "program": "dft", "energy_above_hull_meV_per_atom": 0, "magnetic_order": "antiferromagnetic"}, "notes_on_the_results": {"notes": ["The conductivity isn't settled, since at 600 K the calculated widths of its phonons are on average 11.1% of their frequencies, and we trust this perturbation theory only up to 8%. The fitted force constants give no imaginary phonon.", "The solution itself came to 0.80 W/(m K), as a mean over directions. That and the figures below may be far off, and count as no values. In our tests, crystals that were too anharmonic mostly came out at 0.4 to 0.9 times their measured conductivities, but CuI at 4 times. The force constants were fitted to the forces in 36 randomly displaced supercells, with Born charges found by perturbation theory with PBEsol+U, on the crystal as relaxed in that, with a U of 3.5 eV on Ru.", "By direction, the solution came to 0.77 W/(m K) along a, 0.70 along b and 0.93 along c.", "The forces are those of the antiferromagnetic state that was calculated, at 0 K. Its spins then have less symmetry than the crystal, so the fit averages the force constants over their domains, and misses the harmonic forces by 0.3%. Heat that the spins carry is left out, and so is their scattering of phonons. That scattering would lower the lattice's part, above all where the spins are disordered. In our test at 300 K, MnF₂, MnO and MnTe, and NiO and Fe₂O₃ with a U, came out at 0.7 to 1.4 times their measured conductivities, but Cr₂O₃ at 3.4 times.", "The heat capacity is 2.42 MJ/(m³ K). In displacements as large as classical thermal motion's, the cubic forces are 25% of the harmonic ones. The strongest bonds set that figure, which says little of a loosely held atom. Over all the modes, most of which carry little heat, the phonons' widths are on average 11.1% of their frequencies. Four-phonon collisions make 17% of the scattering of those that carry the heat.", "Half of the heat is carried by phonons below 40 cm⁻¹, and nine tenths below 528, in a spectrum that reaches 733. Half is carried by free paths of over 4.6 nm, in modes that hold 0.59% of the heat capacity. Half is carried by phonons that are faster than 2.1 km/s, and half by those that live longer than 2.0 ps. These medians follow whichever modes still carry the heat, so more scattering can raise them.", "By frequency, in steps of 100 cm⁻¹ from zero, the shares of the heat are 72, 7, 2, 5, 2, 3 and 7%, with 1% above 700. By branch, counted from the lowest at each wavevector, the first 6 carry 19, 15, 11, 4, 16 and 1%, and the other 96 together 33%.", "These are the 8 modes with the largest shares of the heat on this mesh of 126 wavevectors, each with its number of equivalent wavevectors, its frequency, speed and lifetime, and their joint share: branch 5 at q = (0, 0, 1/3), ×2, 35 cm⁻¹, 4.9 km/s, 7.3 ps, 7.5%; branch 3 at q = (1/7, 0, 0), ×2, 34 cm⁻¹, 4.1 km/s, 5.6 ps, 5.3%; branch 2 at q = (1/7, 0, 1/3), ×4, 27 cm⁻¹, 2.5 km/s, 6.0 ps, 3.5%; branch 5 at q = (1/7, 0, 1/3), ×4, 47 cm⁻¹, 4.2 km/s, 2.0 ps, 3.3%; branch 1 at q = (1/7, 0, 1/3), ×4, 23 cm⁻¹, 2.2 km/s, 5.4 ps, 2.6%; branch 1 at q = (1/7, 0, 0), ×2, 17 cm⁻¹, 2.2 km/s, 8.9 ps, 2.5%; branch 2 at q = (0, 0, 1/3), ×2, 16 cm⁻¹, 2.5 km/s, 9.6 ps, 2.5%; branch 1 at q = (1/7, 1/3, 1/3), ×8, 32 cm⁻¹, 1.9 km/s, 3.1 ps, 2.4%. The modes nearest Γ also stand for the longer waves that the mesh misses, so their shares, and those of the lowest frequencies, depend on the mesh. The four-phonon rates are sampled at random, so the lifetime and share of a mode that is scattered mostly that way can be far off.", "It would be 11% higher without four-phonon scattering, the same with one isotope of each element, and the same by relaxation times, which treat every collision as resisting the flow. Tunnelling between modes gives 54% of it, or 0.43 W/(m K), which is left out of the shares of the heat above. Our own correction for the longest sound waves, which phono3py's mesh samples poorly, gives 8% of the conductivity. In grains of 100 nm, whose walls scatter every phonon, it is 0.77 W/(m K), or 96% as much. That includes 0.43 W/(m K) of tunnelling, which was calculated again with the walls' scattering added to the modes' widths. Of the heat in those grains, tunnelling aside, half is carried below 44 cm⁻¹ and nine tenths below 548, and the lowest three branches carry 44%. With tunnelling, the conductivity within such a grain is 0.73 W/(m K) along a, 0.68 along b and 0.88 along c. Tunnelling isn't calculated again for the mean values without four-phonon scattering and with one isotope of each element, but is held at 0.43 W/(m K).", "By the fitted force constants, the lowest optical mode at Γ is 41 cm⁻¹, with 64% of its kinetic energy on Ba (38% on Ba3 and 18% on Ba2), 21% on O and 14% on Ru; and the lowest mode of the waves that double the cell, at the zone-boundary point q = (1, 0, 0) ≡ (0, 1, 0), is 11 cm⁻¹, with 55% of its kinetic energy on Ba (47% on Ba3), 34% on O (22% on O1) and 11% on Ru. Under 40 cm⁻¹ the fit can be off by tens of cm⁻¹, and can hide a weak instability. A mode can be low because its atoms are heavy, so these shares needn't show which atom is held most loosely.", "At 600 K its phonons are strongly damped. Heat then also shifts their frequencies, which is left out, and can change the value by a third or more.", "In its harmonic spectrum, by frozen waves, a mode at Γ or on the zone's boundary is too soft, beside the calculation's noise, to be sure of its frequency or that it's real.", "The remaining notes are on the crystal's structure and ground state.", "The crystal's relaxation began in space group Cmc2_1 with 34 atoms in the primitive cell, and didn't keep that symmetry.", "Without a U, the gap in r²SCAN of a compound with moments on an open d shell can be several times too narrow.", "The ground state leaves out spin–orbit coupling, which is strong on Ru, and can change or remove the moments, and with them the order and any gap."]}, "run_times": {"this_property": ["Drawing of randomly displaced supercells: 8 s on 4 vCPUs (AMD EPYC).", "r²SCAN single point, 38 runs (spin-polarised): from 67 s (204 atoms, 2 k-points) to 4.8 min (204 atoms, 2×2×2 k-mesh) on 16 vCPUs, summing to 1.7 h.", "r²SCAN single point, 2 runs (340 atoms, 2×2×2 k-mesh, spin-polarised): 9.5 to 11 min each on 32 vCPUs (Intel Xeon).", "PBEsol+U single point, 2 runs (68 atoms, spin-polarised): 34 s (12 k-points) and 1.9 min (48 k-points) on 16 vCPUs (AMD EPYC).", "PBEsol+U relaxation (68 atoms, 12 k-points, spin-polarised, 6 steps): 75 s on 16 vCPUs (AMD EPYC).", "PBEsol+U single point with band energies, 2 runs (68 atoms, 48 k-points, spin-polarised): 3.7 min (bands at 37 k-points) and 4.0 min (bands at 33 k-points) on 16 vCPUs (AMD EPYC).", "PBEsol+U DFPT permittivity and Born charges with their ground state (68 atoms, 24 k-points, further k-points of its own for the field's response, spin-polarised): 9.9 min on 16 vCPUs (AMD EPYC).", "phono3py and FourPhonon, phonon Boltzmann transport with three-phonon scattering and randomly sampled four-phonon processes, after a fit of force constants to given forces (34 atoms, 126 three-phonon q-points): 15 min on 16 vCPUs (AMD EPYC).", "Together these used 47 vCPU-hours."]}}